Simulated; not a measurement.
{"subject": "A step of wet etching: the Si–Si bond of Si(OH)₃–SiH₂F, attacked in water by F⁻, with 3 further water molecules", "context": "The cluster is a free molecule that stands for one site of silicon, with no lattice to hold it. The etchant is met in ammonium fluoride and buffered HF. Clusters and etchants are crossed systematically, so this needn't be a workable etch, and one step's rate isn't a film's etch rate.", "cluster_smiles": "O[Si:1](O)(O)[SiH2:2]F", "etchant_smiles": "[F-:3]", "numbered_atoms": "1 is the centre, 2 leaves it, and 3 or an atom like it attacks. Protons on N, O, S and halogens are free to move, so the names are of the starting forms.", "total_charge": -1, "method": {"search": "A learned potential (OrbMol-v2), with a correction for the solvent that we fitted to DFT, searched at random for the complexes, intermediates and saddles, with protons passing directly or by way of the other molecules. It kept only paths on which the named etchant breaks the named bond, though a water may bind the centre too, and which leave the cluster's other bonds whole. So an attack by another of the molecules, on another bond or on a capping group may be faster. Most of that search ran on a quicker network that we taught to copy the potential, which then refined the lowest. All structures are closed shells, so no path by way of radicals, or of the solid's own electrons and holes, was searched.", "structures_and_vibrations": "B3LYP-D4 in PySCF, in a C-PCM continuum of water with SMD's radii (but at least 2 Å for metals), then converged the lowest candidates, followed each saddle downhill to both its ends by relaxations in short steps, and gave the vibrations, by differences of its forces. Its basis is def2-SVP on H to F, and def2-TZVP on heavier atoms without the main groups' f functions, with diffuse functions on N, chalcogens and halogens. Every structure, vibration and energy here is from DFT or beyond. ", "energies": "Final energies are single points by PySCF, in the def2-TZVPD basis with density fitting, in SMD's continuum of water at 25 °C, with SMD18's radii for Br and I and at least 2 Å for each metal. Elements past Kr have def2's scalar-relativistic core potentials, and there is no other relativity, no spin–orbit coupling and no counterpoise correction. The second continuum is C-PCM, with 1.2 times the van der Waals radii (1.32 Å for H, and at least 2.4 Å for metals) and no surface tensions. The values in a vacuum are on the same structures. There most ions with two or more negative charges don't bind their last electrons, which only the basis holds in. CCSD(T) is a composite estimate of its basis limit in a vacuum, with ωB97M-V's solvation energy added: Hartree–Fock in quadruple zeta, MP2's correlation extrapolated from triple and quadruple zeta (both by PySCF), and Psi4's DLPNO-CCSD(T) less its local MP2 in triple zeta, with its normal cut-offs, but for a tight one on pairs and looser ones on triples. The bases are jun-cc-pV(n+d)Z for H, B to F and Al to Cl, cc-pwCVnZ for the d block, and aug-cc-pwCVnZ less its highest diffuse shell for the heavier p block, with core potentials from Cu on. The d block's outer cores and the heavier p block's d shells are correlated, and other cores are frozen. On 14 small reactions of ours, the local approximation was 0.014 eV (0.6% of their mean size) from canonical CCSD(T) on average, and at most 0.04 eV (3%), and bound every complex a little too weakly.", "charges_and_bond_orders": "Charges, Wiberg's bond orders (both in intrinsic atomic orbitals) and frontier levels are ωB97M-V's in SMD. Atoms are numbered by their lines in that point's own structure, and angles are in degrees.", "free_energies": "A free energy adds to each method's energy the zero-point and thermal terms of a rigid rotor and harmonic oscillator, with Grimme's free-rotor entropy for soft modes, at 1 mol/L. Each state is the lowest arrangement that was found for it, with no symmetry number or entropy of conformers, so values are for one bond. Changes of conformer and of hydrogen bonds, the moves of protons away from an intermediate's centre or within the reactants' and products' complexes, and a metal's uptake of water are all taken to be fast.", "barriers_and_rates": "The barrier is the largest rise in free energy along the path, from the separate reactants, their complex, or any intermediate that is reached before that rise's top. B3LYP-D4, with estimated thermal terms, judges which minima off the path are so reached. But where such a minimum seemed deep enough to raise the barrier, and its way in lay within about 30 kJ/mol of that top, ωB97M-V at 25 °C settles it for all methods. Every method's barrier is along the path that is lowest by ωB97M-V, which needn't be its own lowest. Rates are Eyring's, with no tunnelling or recrossing. The continuum is that of pure water at 25 °C at every temperature, which is a rough stand-in for a hot or concentrated bath, and its own entropy is counted in the energy. Bringing molecules together costs a gas's entropy here, so a barrier from the separate reactants probably grows too fast with temperature, by roughly 15 kJ/mol in 100 K, and these rates give no reliable activation energy."}, "known_errors": "These calculations missed their check against measurements, in every method. On 31 measured rates of molecules in water, ωB97M-V's barriers are 13 kJ/mol (17%) off on average, which is over a hundredfold in rate. It orders 49 of 53 clearly different pairs of molecules' rates rightly, but its differences are about as far off as the measured ones are large. Against 19 etch rates of Si, Ge and their compounds, each taken as one site's barrier, it's 27 kJ/mol (30%) off, and orders only 16 of 21 clear pairs rightly, so it doesn't predict selectivities. Its 22 activation energies are 30 kJ/mol (51%) too low on average. No molecule tested an oxidation, fluoride's attack on Si, or any bond of Si or Ge but Si–O, and nothing tested HfO₂, ZrO₂, a low-k film or any III–V compound but AlN. For Si–Si and Si–H bonds, ωB97M-V's barriers are 4 kJ/mol (5%) off on average against five etch rates of silicon, in baths with no oxidant. In our own tests, three new searches in place of the one, with an earlier and less thorough way of following them up, moved 102 barriers by 4 kJ/mol (6%) on average, 13 of them by over 10, and by at most 26. Converging and vibrating the structures again in a triple-zeta basis on every atom moved 21 smaller cases' barriers by 1.2 kJ/mol (1.4%) on average, and by at most 4. The forces leave out the grid's response. Adding it, on a finer grid, moved 34 structures' free energies by 0.3 kJ/mol on average (0.4% of a typical barrier), and by at most 3.", "separate_reactants": {"about": "The zero of every level is the cluster alone at 1 mol/L, and the etchant together with its waters at 1 mol/L, each in the continuum.", "cluster": {"centre": "Si2", "centre's_charge": 1.54, "centre's_neighbours": [{"atoms": "Si2–Si5", "group": "SiH₂(F), which leaves", "length_ang": 2.346, "bond_order": 0.87, "charge": 0.83}, {"atoms": "Si2–O1", "group": "OH", "length_ang": 1.644, "bond_order": 0.74, "charge": -0.91, "hydrogen_bonds_accepted": 0, "angle_from_the_leaving_atom": 114}, {"atoms": "Si2–O3", "group": "OH", "length_ang": 1.644, "bond_order": 0.74, "charge": -0.91, "hydrogen_bonds_accepted": 0, "angle_from_the_leaving_atom": 113}, {"atoms": "Si2–O4", "group": "OH", "length_ang": 1.642, "bond_order": 0.76, "charge": -0.91, "hydrogen_bonds_accepted": 0, "angle_from_the_leaving_atom": 103}], "highest_filled_eV": -10.159, "lowest_empty_eV": 0.676}, "etchant_with_its_waters": {"molecules": "F⁻ + 3 H₂O", "highest_filled_eV": -11.043, "imaginary_modes_counted_as_real_per_cm": ["44i"]}}, "mechanism": "associative: the centre takes a new group, and the bond breaks afterwards", "lowest_path_found": [{"point": "the reactants' complex", "molecules": "Si₂H₅O₃F + F⁻ + 3 H₂O", "free_energy_at_25_C_kJ_per_mol": {"ωB97M-V": 13.3, "PBE0-D3(BJ)": 7.9, "r²SCAN-D4": 3.3, "LC-ωPBE-D3(BJ)": 16.9, "CCSD(T)": 16.9, "ωB97M-V in C-PCM": 4.5}, "energy_without_thermal_terms_by_ωB97M-V_kJ_per_mol": -62.8, "centre": "Si2", "centre's_charge": 1.51, "centre's_neighbours": [{"atoms": "Si2–Si5", "group": "SiH₂(F), which leaves", "length_ang": 2.344, "bond_order": 0.87, "charge": 0.82}, {"atoms": "Si2–O1", "group": "OH", "length_ang": 1.639, "bond_order": 0.76, "charge": -0.95, "hydrogen_bonds_accepted": 0, "angle_from_the_leaving_atom": 104}, {"atoms": "Si2–O3", "group": "OH", "length_ang": 1.636, "bond_order": 0.79, "charge": -0.96, "hydrogen_bonds_accepted": 0, "angle_from_the_leaving_atom": 108}, {"atoms": "Si2–O4", "group": "OH", "length_ang": 1.646, "bond_order": 0.75, "charge": -0.95, "hydrogen_bonds_accepted": 0, "angle_from_the_leaving_atom": 111}]}, {"point": "saddle 1", "what": "Between the two ends of its descents, Si2–F7 forms.", "unstable_mode_per_cm": "89i", "that_mode_mostly_changes": ["Si2–F7"], "free_energy_at_25_C_kJ_per_mol": {"ωB97M-V": 25.3, "PBE0-D3(BJ)": 35.2, "r²SCAN-D4": 23.6, "LC-ωPBE-D3(BJ)": 38.8, "CCSD(T)": 32.7, "ωB97M-V in C-PCM": 25.0}, "energy_without_thermal_terms_by_ωB97M-V_kJ_per_mol": -55.2, "centre": "Si2", "centre's_charge": 1.52, "centre's_neighbours": [{"atoms": "Si2–Si5", "group": "SiH₂(F), which leaves", "length_ang": 2.335, "bond_order": 0.85, "charge": 0.81}, {"atoms": "Si2–O1", "group": "OH", "length_ang": 1.672, "bond_order": 0.7, "charge": -0.92, "hydrogen_bonds_accepted": 0, "angle_from_the_leaving_atom": 119}, {"atoms": "Si2–O3", "group": "OH", "length_ang": 1.656, "bond_order": 0.74, "charge": -0.93, "hydrogen_bonds_accepted": 0, "angle_from_the_leaving_atom": 119}, {"atoms": "Si2–O4", "group": "OH", "length_ang": 1.698, "bond_order": 0.65, "charge": -0.95, "hydrogen_bonds_accepted": 0, "angle_from_the_leaving_atom": 97}, {"atoms": "Si2–F7", "group": "F", "length_ang": 2.124, "bond_order": 0.23, "charge": -0.65, "hydrogen_bonds_accepted": 2, "angle_from_the_leaving_atom": 77}]}, {"point": "intermediate 1", "what": "an adduct", "molecules": "Si₂H₅O₃F₂⁻ + 3 H₂O", "free_energy_at_25_C_kJ_per_mol": {"ωB97M-V": 16.6, "PBE0-D3(BJ)": 22.0, "r²SCAN-D4": 14.7, "LC-ωPBE-D3(BJ)": 27.1, "CCSD(T)": 20.6, "ωB97M-V in C-PCM": 8.9}, "energy_without_thermal_terms_by_ωB97M-V_kJ_per_mol": -65.7, "centre": "Si2", "centre's_charge": 1.55, "centre's_neighbours": [{"atoms": "Si2–Si5", "group": "SiH₂(F), which leaves", "length_ang": 2.341, "bond_order": 0.84, "charge": 0.77}, {"atoms": "Si2–O1", "group": "OH", "length_ang": 1.689, "bond_order": 0.68, "charge": -0.88, "hydrogen_bonds_accepted": 1, "angle_from_the_leaving_atom": 121}, {"atoms": "Si2–O3", "group": "OH", "length_ang": 1.743, "bond_order": 0.57, "charge": -0.91, "hydrogen_bonds_accepted": 1, "angle_from_the_leaving_atom": 99}, {"atoms": "Si2–O4", "group": "OH", "length_ang": 1.691, "bond_order": 0.68, "charge": -0.89, "hydrogen_bonds_accepted": 1, "angle_from_the_leaving_atom": 120}, {"atoms": "Si2–F7", "group": "F", "length_ang": 1.812, "bond_order": 0.41, "charge": -0.67, "hydrogen_bonds_accepted": 0, "angle_from_the_leaving_atom": 80}]}, {"point": "saddle 2", "what": "Between the two ends of its descents, Si2–Si5 breaks and H12 moves from O3 to Si5.", "unstable_mode_per_cm": "77i", "that_mode_mostly_changes": ["Si2–Si5"], "free_energy_at_25_C_kJ_per_mol": {"ωB97M-V": 43.9, "PBE0-D3(BJ)": 51.8, "r²SCAN-D4": 50.1, "LC-ωPBE-D3(BJ)": 70.4, "CCSD(T)": 52.1, "ωB97M-V in C-PCM": 37.5}, "energy_without_thermal_terms_by_ωB97M-V_kJ_per_mol": -21.6, "centre": "Si2", "centre's_charge": 1.93, "centre's_neighbours": [{"atoms": "Si2–Si5", "group": "SiH₂(F), which leaves", "length_ang": 3.297, "bond_order": 0.2, "charge": 0.27}, {"atoms": "Si2–O1", "group": "OH", "length_ang": 1.645, "bond_order": 0.72, "charge": -0.88, "hydrogen_bonds_accepted": 1, "angle_from_the_leaving_atom": 79}, {"atoms": "Si2–O3", "group": "OH", "length_ang": 1.646, "bond_order": 0.72, "charge": -0.88, "hydrogen_bonds_accepted": 1, "angle_from_the_leaving_atom": 80}, {"atoms": "Si2–O4", "group": "OH", "length_ang": 1.634, "bond_order": 0.76, "charge": -0.9, "hydrogen_bonds_accepted": 0, "angle_from_the_leaving_atom": 83}, {"atoms": "Si2–F7", "group": "F", "length_ang": 1.62, "bond_order": 0.59, "charge": -0.6, "hydrogen_bonds_accepted": 0, "angle_from_the_leaving_atom": 176}], "other_imaginary_modes_counted_as_real_per_cm": ["6i"]}, {"point": "the products' complex", "molecules": "SiH₂O₃F⁻ + SiH₃F + 3 H₂O", "free_energy_at_25_C_kJ_per_mol": {"ωB97M-V": -99.1, "PBE0-D3(BJ)": -79.8, "r²SCAN-D4": -97.9, "LC-ωPBE-D3(BJ)": -78.9, "CCSD(T)": -96.5, "ωB97M-V in C-PCM": -99.9}, "energy_without_thermal_terms_by_ωB97M-V_kJ_per_mol": -162.7, "centre": "Si2", "centre's_charge": 1.92, "centre's_neighbours": [{"atoms": "Si2–Si5", "group": "SiH₃(F), which leaves", "length_ang": 3.874, "bond_order": 0, "charge": 1.1}, {"atoms": "Si2–O1", "group": "OH", "length_ang": 1.638, "bond_order": 0.75, "charge": -0.95, "hydrogen_bonds_accepted": 0}, {"atoms": "Si2–O3", "group": "O", "length_ang": 1.572, "bond_order": 1.0, "charge": -1.09, "hydrogen_bonds_accepted": 2}, {"atoms": "Si2–O4", "group": "OH", "length_ang": 1.648, "bond_order": 0.72, "charge": -0.93, "hydrogen_bonds_accepted": 0}, {"atoms": "Si2–F7", "group": "F", "length_ang": 1.65, "bond_order": 0.55, "charge": -0.59, "hydrogen_bonds_accepted": 0}]}], "barrier": {"at_25_C_kJ_per_mol": {"ωB97M-V": 43.9, "PBE0-D3(BJ)": 51.8, "r²SCAN-D4": 50.1, "LC-ωPBE-D3(BJ)": 70.4, "CCSD(T)": 52.1, "ωB97M-V in C-PCM": 37.5}, "range_over_the_methods_kJ_per_mol": 32.9, "that_range_as_percent_of_ωB97M-V's_barrier": 75, "by_ωB97M-V_it_runs": "from the separate reactants to saddle 2", "its_parts_by_ωB97M-V_kJ_per_mol": {"energy_in_a_vacuum": -127.7, "the_continuum": 106.2, "zero_point_energy": 10.1, "thermal_enthalpy": -2.4, "minus_T_times_entropy": 57.8}, "the_same_rise_by_the_structures'_B3LYP-D4_kJ_per_mol": 69.0}, "rates": [{"celsius": 25, "barrier_by_ωB97M-V_kJ_per_mol": 43.9, "log10_of_the_rate_per_second_with_1_mol_per_L_of_etchant": {"ωB97M-V": 5.1, "PBE0-D3(BJ)": 3.7, "r²SCAN-D4": 4.0, "LC-ωPBE-D3(BJ)": 0.5, "CCSD(T)": 3.7, "ωB97M-V in C-PCM": 6.2}, "log10_of_the_dilute_rate_constant_from_the_separate_reactants_by_ωB97M-V_L_per_mol_s": 5.1}, {"celsius": 80, "barrier_by_ωB97M-V_kJ_per_mol": 54.5, "log10_of_the_rate_per_second_with_1_mol_per_L_of_etchant": {"ωB97M-V": 4.8, "PBE0-D3(BJ)": 3.6, "r²SCAN-D4": 3.9, "LC-ωPBE-D3(BJ)": 0.9, "CCSD(T)": 3.6, "ωB97M-V in C-PCM": 5.8}}], "another_path": {"mechanism": "associative: the centre takes a new group, and the bond breaks afterwards", "points": ["the reactants' complex", "saddle 1", "intermediate 1", {"point": "saddle 3", "what": "Between the two ends of its descents, Si2–Si5 breaks.", "unstable_mode_per_cm": "141i", "that_mode_mostly_changes": ["Si2–Si5"], "free_energy_at_25_C_kJ_per_mol": {"ωB97M-V": 44.4, "PBE0-D3(BJ)": 53.4, "r²SCAN-D4": 46.8, "LC-ωPBE-D3(BJ)": 70.5, "CCSD(T)": 56.6, "ωB97M-V in C-PCM": 38.0}, "energy_without_thermal_terms_by_ωB97M-V_kJ_per_mol": -34.6, "centre": "Si2", "centre's_charge": 1.85, "centre's_neighbours": [{"atoms": "Si2–Si5", "group": "SiH₂(F), which leaves", "length_ang": 3.015, "bond_order": 0.33, "charge": 0.31}, {"atoms": "Si2–O1", "group": "OH", "length_ang": 1.655, "bond_order": 0.73, "charge": -0.91, "hydrogen_bonds_accepted": 0, "angle_from_the_leaving_atom": 85}, {"atoms": "Si2–O3", "group": "OH", "length_ang": 1.635, "bond_order": 0.77, "charge": -0.94, "hydrogen_bonds_accepted": 0, "angle_from_the_leaving_atom": 89}, {"atoms": "Si2–O4", "group": "OH", "length_ang": 1.664, "bond_order": 0.7, "charge": -0.88, "hydrogen_bonds_accepted": 1, "angle_from_the_leaving_atom": 80}, {"atoms": "Si2–F7", "group": "F", "length_ang": 1.652, "bond_order": 0.54, "charge": -0.63, "hydrogen_bonds_accepted": 0, "angle_from_the_leaving_atom": 173}]}, {"point": "intermediate 2", "what": "an intermediate with the bond broken and a new group on the centre", "molecules": "SiH₃O₃F + SiH₂F⁻ + 3 H₂O", "free_energy_at_25_C_kJ_per_mol": {"ωB97M-V": 14.4, "PBE0-D3(BJ)": 20.2, "r²SCAN-D4": 13.1, "LC-ωPBE-D3(BJ)": 41.4, "CCSD(T)": 21.9, "ωB97M-V in C-PCM": 3.8}, "energy_without_thermal_terms_by_ωB97M-V_kJ_per_mol": -52.3, "centre": "Si2", "centre's_charge": 1.98, "centre's_neighbours": [{"atoms": "Si2–Si5", "group": "SiH₂(F), which leaves", "length_ang": 4.181, "bond_order": 0, "charge": 0.29}, {"atoms": "Si2–O1", "group": "OH", "length_ang": 1.616, "bond_order": 0.8, "charge": -0.94, "hydrogen_bonds_accepted": 0, "angle_from_the_leaving_atom": 154}, {"atoms": "Si2–O3", "group": "OH", "length_ang": 1.626, "bond_order": 0.76, "charge": -0.93, "hydrogen_bonds_accepted": 1, "angle_from_the_leaving_atom": 44}, {"atoms": "Si2–O4", "group": "OH", "length_ang": 1.618, "bond_order": 0.79, "charge": -0.94, "hydrogen_bonds_accepted": 0, "angle_from_the_leaving_atom": 94}, {"atoms": "Si2–F7", "group": "F", "length_ang": 1.625, "bond_order": 0.6, "charge": -0.6, "hydrogen_bonds_accepted": 0, "angle_from_the_leaving_atom": 78}]}, {"point": "saddle 4", "what": "Between the two ends of its descents, H12 moves from O3 to Si5.", "unstable_mode_per_cm": "936i", "that_mode_mostly_changes": ["Si5–H12", "O3–H12"], "free_energy_at_25_C_kJ_per_mol": {"ωB97M-V": 15.1, "PBE0-D3(BJ)": 17.4, "r²SCAN-D4": 5.9, "LC-ωPBE-D3(BJ)": 38.4, "CCSD(T)": 22.9, "ωB97M-V in C-PCM": 5.8}, "energy_without_thermal_terms_by_ωB97M-V_kJ_per_mol": -43.9, "centre": "Si2", "centre's_charge": 1.96, "centre's_neighbours": [{"atoms": "Si2–Si5", "group": "SiH₂(F), which leaves", "length_ang": 4.084, "bond_order": 0, "charge": 0.46}, {"atoms": "Si2–O1", "group": "OH", "length_ang": 1.624, "bond_order": 0.79, "charge": -0.94, "hydrogen_bonds_accepted": 0, "angle_from_the_leaving_atom": 153}, {"atoms": "Si2–O3", "group": "OH", "length_ang": 1.611, "bond_order": 0.82, "charge": -0.98, "hydrogen_bonds_accepted": 1, "angle_from_the_leaving_atom": 41}, {"atoms": "Si2–O4", "group": "OH", "length_ang": 1.626, "bond_order": 0.77, "charge": -0.95, "hydrogen_bonds_accepted": 0, "angle_from_the_leaving_atom": 97}, {"atoms": "Si2–F7", "group": "F", "length_ang": 1.632, "bond_order": 0.59, "charge": -0.61, "hydrogen_bonds_accepted": 0, "angle_from_the_leaving_atom": 78}], "other_changing_bonds": [{"atoms": "O3–H12", "length_ang": 1.169, "bond_order": 0.44}, {"atoms": "Si5–H12", "length_ang": 1.9, "bond_order": 0.47}]}, "the products' complex"], "barrier_at_25_C_kJ_per_mol": {"ωB97M-V": 44.4, "PBE0-D3(BJ)": 53.4, "r²SCAN-D4": 46.8, "LC-ωPBE-D3(BJ)": 70.5, "CCSD(T)": 56.6, "ωB97M-V in C-PCM": 38.0}}, "net_reaction": {"about": "That bond's reaction with the neutral reagent, between separate molecules in the continuum with no explicit water, each at 1 mol/L but for water, which is pure. Against eight measured equilibria, ωB97M-V's net reactions are 28 kJ/mol (109%) too favourable for the four in which HF replaces a borate's OH, and 6 (47%) off on average for the rest. Against the NBS tables (Wagman et al., J. Phys. Chem. Ref. Data 11, Suppl. 2, 1982), ωB97M-V in SMD hydrates a lone HF 14 kJ/mol (43%) too weakly, and a water 4 kJ/mol (16%) too strongly, which by itself makes the side with HF too high.", "smiles": "F + O[Si](O)(O)[SiH2]F >> F[SiH3] + O[Si](O)(O)F", "free_energy_at_25_C_kJ_per_mol": {"ωB97M-V": -171.8, "PBE0-D3(BJ)": -150.7, "r²SCAN-D4": -168.4, "LC-ωPBE-D3(BJ)": -156.5, "CCSD(T)": -170.0, "ωB97M-V in C-PCM": -172.9}, "energy_without_thermal_terms_by_ωB97M-V_kJ_per_mol": -164.0}, "starts_in_the_search": 8657, "series": ["Si(OH)₃ bound to a substituted Si, in which what changes is the group that leaves", "Si(OH)₃–SiH₂F with each etchant"], "structures_ang": {"the separate cluster": ["O 0.742 -1.459 -1.174", "Si 0.219 -0.601 0.128", "O -0.886 -1.644 0.756", "O 1.424 -0.220 1.176", "Si -0.684 1.492 -0.430", "F -1.944 1.254 -1.452", "H 1.444 -1.086 -1.727", "H -1.352 -1.399 1.570", "H 1.987 -0.911 1.560", "H -1.230 2.214 0.743", "H 0.280 2.358 -1.150"], "the reactants' complex": ["O 1.382 -0.662 -1.518", "Si 0.014 0.183 -1.198", "O -1.191 -0.733 -0.579", "O 0.378 1.426 -0.182", "Si -0.661 0.964 -3.302", "F -1.963 1.951 -3.109", "F -1.520 -0.747 1.931", "O 2.502 -1.897 0.581", "O -1.311 1.831 1.885", "O 0.943 -1.113 2.658", "H 1.827 -1.143 -0.764", "H -1.338 -0.770 0.422", "H -0.264 1.661 0.541", "H 0.365 1.791 -3.989", "H -1.107 -0.106 -4.231", "H 1.927 -1.639 1.351", "H 2.429 -2.862 0.524", "H -2.162 2.228 1.647", "H -1.491 0.853 1.984", "H -0.011 -0.974 2.393", "H 1.250 -0.244 2.955"], "saddle 1": ["O 2.008 0.843 -1.263", "Si 0.339 0.922 -1.289", "O -0.370 1.735 -0.032", "O 0.186 2.111 -2.492", "Si -0.863 -0.747 -2.394", "F -2.106 -1.277 -1.446", "F 0.499 -0.739 0.025", "O -1.537 -1.578 1.493", "O 1.916 -0.285 2.227", "O -0.637 0.839 2.636", "H 2.350 0.179 -0.647", "H -0.418 1.328 0.861", "H 0.632 2.954 -2.320", "H -0.058 -1.958 -2.703", "H -1.543 -0.329 -3.651", "H -0.786 -1.332 0.896", "H -2.313 -1.546 0.914", "H 2.096 -1.120 2.684", "H 1.457 -0.541 1.389", "H -1.137 0.028 2.397", "H 0.286 0.513 2.716"], "intermediate 1": ["O -1.237 0.682 -0.409", "Si -0.658 -0.468 0.684", "O 0.859 0.385 0.779", "O 0.052 -1.870 0.060", "Si -1.260 -0.381 2.944", "F -0.134 0.325 3.932", "F -2.272 -1.289 0.610", "O -0.144 2.091 -2.494", "O 2.262 1.068 -1.472", "O 1.886 -1.663 -2.058", "H -2.155 0.510 -0.668", "H 1.492 -0.012 1.394", "H -0.587 -2.583 -0.093", "H -2.498 0.414 3.176", "H -1.482 -1.722 3.551", "H -0.552 1.623 -1.724", "H -0.277 3.034 -2.313", "H 1.807 0.844 -0.621", "H 1.550 1.520 -1.974", "H 1.242 -1.798 -1.328", "H 2.107 -0.709 -1.977"], "saddle 2": ["O 1.134 -1.210 -0.511", "Si 1.089 0.125 -1.471", "O -0.280 1.038 -1.422", "O 2.501 0.898 -1.753", "Si 1.398 1.502 1.509", "F 2.911 2.076 2.048", "F 0.854 -0.596 -2.903", "O -1.452 -0.766 2.580", "O -2.735 -0.328 -1.520", "O -1.503 -2.175 0.169", "H 1.387 -1.032 0.410", "H -0.322 1.641 -0.660", "H 2.822 1.423 -1.001", "H 1.108 0.506 2.640", "H 0.510 2.614 2.055", "H -0.549 -0.410 2.647", "H -1.463 -1.265 1.729", "H -1.921 0.217 -1.581", "H -2.891 -0.644 -2.423", "H -0.578 -2.019 -0.104", "H -2.021 -1.595 -0.437"], "the products' complex": ["O 1.760 0.469 -1.565", "Si 0.636 1.402 -0.823", "O 0.550 1.316 0.744", "O 0.850 2.946 -1.359", "Si -2.084 -1.351 -0.653", "F -2.861 -2.721 -0.190", "F -0.799 0.935 -1.489", "O 2.232 -1.910 -0.339", "O 1.106 -0.947 1.941", "O -1.616 2.106 2.057", "H -0.667 -1.733 -0.785", "H 0.896 -0.053 1.522", "H 0.959 3.089 -2.310", "H -2.707 -0.966 -1.933", "H -2.330 -0.381 0.429", "H 1.942 -0.423 -1.167", "H 1.633 -2.585 -0.691", "H 1.746 -0.760 2.643", "H 1.847 -1.664 0.544", "H -0.810 1.804 1.544", "H -2.282 1.426 1.881"], "saddle 3": ["O 2.369 -0.850 2.106", "Si 0.854 -0.325 1.697", "O 0.607 1.265 1.407", "O -0.287 -1.399 1.135", "Si 1.775 -0.648 -1.155", "F 0.321 -1.439 -1.688", "F 0.296 -0.337 3.252", "O -0.169 2.345 -0.948", "O -1.899 0.347 -1.682", "O -2.863 -0.334 0.845", "H 2.953 -0.941 1.338", "H 0.438 1.603 0.491", "H -0.229 -1.645 0.196", "H 1.870 0.420 -2.227", "H 2.783 -1.625 -1.735", "H -0.822 1.674 -1.273", "H 0.506 2.391 -1.642", "H -1.236 -0.356 -1.809", "H -2.315 0.132 -0.814", "H -2.955 0.449 1.408", "H -1.997 -0.725 1.099"], "intermediate 2": ["O -0.632 -0.647 -2.512", "Si -0.233 0.299 -1.265", "O -0.271 -0.523 0.138", "O -1.193 1.599 -1.339", "Si 0.900 1.030 2.693", "F 0.642 2.730 2.445", "F 1.296 0.819 -1.450", "O -0.828 3.635 0.345", "O 0.083 -3.247 0.213", "O 0.194 -3.181 -2.513", "H -0.298 -1.588 -2.550", "H 0.108 -0.063 0.991", "H -1.064 2.353 -0.696", "H 2.383 1.099 3.042", "H 0.392 0.954 4.129", "H -1.671 3.952 0.706", "H -0.314 3.334 1.127", "H -0.724 -3.663 0.554", "H -0.085 -2.276 0.266", "H 1.117 -3.284 -2.791", "H 0.198 -3.335 -1.533"], "saddle 4": ["O -0.518 -0.619 -2.563", "Si -0.167 0.328 -1.292", "O -0.244 -0.432 0.126", "O -1.120 1.637 -1.449", "Si 0.952 0.959 2.585", "F 0.652 2.641 2.422", "F 1.367 0.855 -1.464", "O -0.970 3.579 0.409", "O -0.026 -3.121 0.285", "O 0.210 -3.199 -2.431", "H -0.220 -1.570 -2.554", "H 0.222 0.068 1.075", "H -1.073 2.349 -0.755", "H 2.441 1.001 2.855", "H 0.453 0.753 4.000", "H -1.837 3.755 0.806", "H -0.410 3.275 1.154", "H -0.869 -3.479 0.603", "H -0.145 -2.134 0.285", "H 1.142 -3.349 -2.654", "H 0.159 -3.298 -1.445"]}, "run_times": ["search by a learned potential (OrbMol-v2) plus a model of solvation, 3 runs (10 to 21 atoms): 45 to 1,024 s each on 16 vCPUs (AMD EPYC, Intel Xeon).", "convergence of saddles, with the descents to their ends, by B3LYP-D4 in C-PCM water, in PySCF, 4 runs (21 atoms): 435 to 930 s each on 8 vCPUs (Intel Xeon).", "relaxation of the lowest candidates by B3LYP-D4 in C-PCM water, in PySCF, 5 runs (21 atoms): 90 to 512 s each on 8 vCPUs (AMD EPYC, Intel Xeon).", "vibrations by B3LYP-D4 in C-PCM water, in PySCF, 8 runs (21 atoms): 325 to 776 s each on 16 vCPUs (AMD EPYC, Intel Xeon).", "def2-TZVPD single points in PySCF, in four functionals in SMD water, and in ωB97M-V also in C-PCM and a vacuum, 14 runs (2 to 21 atoms): 11 to 693 s each on 4 vCPUs (AMD EPYC, Intel Xeon).", "relaxation of the lowest candidates by B3LYP-D4 in C-PCM water, in PySCF, 5 runs (2 to 11 atoms): 12 to 149 s each on 4 vCPUs (AMD EPYC, Intel Xeon).", "vibrations by B3LYP-D4 in C-PCM water, in PySCF, 5 runs (2 to 11 atoms): 7 to 177 s each on 4 vCPUs (AMD EPYC, Intel Xeon).", "search by a learned potential (OrbMol-v2) plus a model of solvation, 3 runs (2 to 8 atoms): 11 to 142 s each on 4 vCPUs (AMD EPYC)."]}